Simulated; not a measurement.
{"formula": "Fr2CaAt4", "space_group": "I4/mmm", "property": "spin–orbit splittings at the band edges", "method": {"name": "r²SCAN with spin–orbit coupling", "program": "dft", "known_error": "In our tests on 11 semiconductors with no atom heavier than tellurium, r²SCAN's split-off energies were typically 5% under the measured ones (in Carrier and Wei, arXiv:cond-mat/0403409), while its gaps are usually too narrow, and its spin splittings have had only one test against measurement (Sakano et al., arXiv:1205.3005)."}, "notes": ["The bands, and so the gap, were made self-consistent with spin–orbit coupling, with no atom moved.", "The crystal has an inversion, which with time reversal keeps every level twofold, so no band's spins are split.", "Coordinates of k are in the reciprocal axes of the conventional cell.", "The remaining notes are on the crystal's structure and ground state.", "Nearly all the compounds of At and Fr from which the hull is built are copies of like elements' compounds, so a missing competing phase is likelier than usual.", "Spin–orbit coupling, left out unless a result names it, is strong in At. In our r²SCAN tests it raised four astatides' formation energies by 0.2 eV per At atom, lowered KAtF₄'s by as much, and narrowed the astatides' gaps by up to 0.9 eV.", "The gap in r²SCAN+rVV10 is typically 20 to 30% too narrow, by our tests.", "With spin–orbit coupling a gap in r²SCAN+rVV10 is usually too narrow, so it needn't be nearer the real one than the gap without."], "values": {"r²SCAN_gap_without_the_coupling_eV": 3.42, "r²SCAN_gap_with_the_coupling_eV": 2.67, "valence_top_at": "Γ", "conduction_bottom_at": "Γ", "valence_spin_splitting_meV": 0, "valence_spin_splitting_coefficient_α_eV_Å": 0, "conduction_spin_splitting_meV": 0, "conduction_spin_splitting_coefficient_α_eV_Å": 0}, "structure": {"cell": {"a": 6.226, "c": 19.771}, "sites": [["Fr", "4e", 0, 0, 0.3604], ["Ca", "2a", 0, 0, 0], ["At", "4c", 0, 0.5, 0], ["At", "4e", 0, 0, 0.1624]], "relaxed_in": "r²SCAN+rVV10", "starting_structure": "a guess, made by putting other elements into another crystal's structure, with its cell estimated from like compounds, by learned potentials and a fit to DFT's volumes"}, "ground_state": {"method": "r²SCAN+rVV10", "program": "dft", "energy_above_hull_meV_per_atom": 33, "magnetic_order": "none"}, "notes_on_the_results": {"notes": ["Without the coupling, the valence edge at the zone-boundary point k = (0.5, 0.5, 0) has three levels within 251 meV. With it, the second pair of levels there lies 185 meV lower than the first, and the third 440 meV lower. The closest fit to one threefold level has a split-off energy of 298 meV. That doesn't count as a value, since without the coupling another level lies only 179 meV beyond them, and may be among those pairs.", "Without the coupling, the conduction edge isn't a threefold level that lies clear of the other bands, so it gets no split-off energy."]}, "run_times": {"this_property": ["r²SCAN single point, 2 runs (7 atoms): 17 s (32 k-points) and 33 s (100 k-points) on 4 vCPUs (Intel Xeon).", "r²SCAN single point with band energies, 2 runs (7 atoms, 32 k-points): 27 s (bands at 14 k-points) and 42 s (bands at 40 k-points) on 4 vCPUs (Intel Xeon).", "r²SCAN+SOC single point with band energies (7 atoms, 32 k-points, with a search for the band edges over many further k-points): 3.3 min on 16 vCPUs (Intel Xeon).", "Together these used 61 vCPU-minutes."]}}